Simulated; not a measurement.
{"formula": "CaAl2SiO6", "space_group": "P1", "property": "spin–orbit splittings at the band edges", "method": {"name": "r²SCAN with spin–orbit coupling", "program": "dft", "known_error": "In our tests on 11 semiconductors with no atom heavier than tellurium, r²SCAN's split-off energies were typically 5% under the measured ones (in Carrier and Wei, arXiv:cond-mat/0403409), while its gaps are usually too narrow, and its spin splittings have had only one test against measurement (Sakano et al., arXiv:1205.3005)."}, "notes": ["The bands, and so the gap, were made self-consistent with spin–orbit coupling, with no atom moved.", "Coordinates of k are in the reciprocal axes of the conventional cell.", "The remaining notes are on the crystal's structure and ground state.", "The gap in r²SCAN is typically 20 to 30% too narrow, by our tests."], "values": {"r²SCAN_gap_without_the_coupling_eV": 5.59, "r²SCAN_gap_with_the_coupling_eV": 5.59, "valence_top_at": "near k = (0.06, 0.33, 0.04)", "conduction_bottom_at": "Γ", "valence_spin_splitting_meV": 1, "conduction_spin_splitting_meV": 0, "conduction_spin_splitting_coefficient_α_eV_Å": "under 0.05"}, "structure": {"cell": {"a": 5.28, "b": 8.648, "c": 9.615, "alpha": 90.12, "beta": 106.12, "gamma": 90.59}, "sites": [["Ca", "1a", 0, 0, 0], ["Ca", "1a", -0.0019, 0.4961, 0.502], ["Ca", "1a", 0.5036, 0.8744, 0.498], ["Ca", "1a", 0.5082, 0.3776, 0], ["Al", "1a", 0.0011, 0.5956, -0.0012], ["Al", "1a", 0.0095, 0.0969, 0.498], ["Al", "1a", 0.041, 0.283, 0.2143], ["Al", "1a", 0.4616, 0.5856, 0.2845], ["Al", "1a", 0.4666, 0.0895, 0.7876], ["Al", "1a", 0.4903, 0.2794, 0.5042], ["Al", "1a", 0.5071, 0.7755, 0.0013], ["Al", "1a", 0.5371, 0.5922, 0.715], ["Si", "1a", 0.0355, 0.7859, 0.7089], ["Si", "1a", 0.5391, 0.0876, 0.21], ["Si", "1a", 0.9672, 0.2841, 0.7891], ["Si", "1a", 0.971, 0.7808, 0.2922], ["O", "1a", 0.0557, 0.4548, 0.8552], ["O", "1a", 0.0646, 0.9478, 0.3648], ["O", "1a", 0.1214, 0.7735, 0.8871], ["O", "1a", 0.1233, 0.2648, 0.4017], ["O", "1a", 0.2243, 0.1756, 0.854], ["O", "1a", 0.2254, 0.6701, 0.3566], ["O", "1a", 0.2647, 0.7154, 0.6457], ["O", "1a", 0.2838, 0.1984, 0.1478], ["O", "1a", 0.3669, 0.6097, 0.0953], ["O", "1a", 0.3772, 0.1011, 0.5985], ["O", "1a", 0.4286, 0.4182, 0.6336], ["O", "1a", 0.4418, 0.92, 0.1388], ["O", "1a", 0.5637, 0.4134, 0.3713], ["O", "1a", 0.5724, 0.9203, 0.8775], ["O", "1a", 0.6362, 0.0971, 0.3885], ["O", "1a", 0.6384, 0.6099, 0.9031], ["O", "1a", 0.7394, 0.7088, 0.3542], ["O", "1a", 0.7425, 0.2138, 0.8576], ["O", "1a", 0.7648, 0.1595, 0.1429], ["O", "1a", 0.7766, 0.6756, 0.6431], ["O", "1a", 0.871, 0.265, 0.6114], ["O", "1a", 0.8844, 0.7734, 0.1146], ["O", "1a", 0.9425, 0.4549, 0.1281], ["O", "1a", 0.9484, 0.9533, 0.6366]], "relaxed_in": "r²SCAN", "starting_structure": "a calculated one from the Open Quantum Materials Database"}, "ground_state": {"method": "r²SCAN", "program": "dft", "energy_above_hull_meV_per_atom": 21, "magnetic_order": "none"}, "notes_on_the_results": {"notes": ["Without the coupling, neither edge is a threefold level that lies clear of the other bands, so no split-off energy is given.", "Spins at the valence edge: the band's two branches lie within 1 meV of each other. The edge lies 0.150 Å⁻¹ from the zone-boundary point k = (0, 0.5, 0), where time reversal makes them meet, and 1.6 meV higher than the band there. That is more than the splitting, so the edge has been moved by something else, and no linear coefficient describes it.", "Spins at the conduction edge: the band's two branches lie within 1 meV of each other. Near Γ they have no splitting that is linear in k, or one with a coefficient under 0.05 eV Å."]}, "run_times": {"this_property": ["r²SCAN+SOC single point with band energies (40 atoms, 24 k-points, with a search for the band edges over many further k-points): 2.7 min on 16 vCPUs (AMD EPYC)."]}}